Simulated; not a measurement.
{"series": "H that takes the H off one passivated site (at H162, a dangling bond on Si, backed by three C) in a stack of SiO₂ on 4H-SiC(11-20), by that H", "what_changes": "that H", "about": "These values are gathered from the members' own records, and the series may have further members that aren't given here. A pair of members is compared in the methods that have both. The methods disagree on it if two put it in opposite orders, each by more than any stated margin, and it's otherwise too close to tell if one is within that margin. Signs are counted likewise. A percentage is null where the mean size is within the margin. Agreement between methods doesn't show that they're right.", "quantities": [{"quantity": "the barrier from the start, in eV", "methods_and_checks": ["Plane-wave PAW DFT, with waves that fade out about a cutoff of 510 eV and end at 561, the one k-point (¼, ¼, ¼) and 0.01 eV of Gaussian smearing. A learned potential proposed each route, and r²SCAN and HSE06 each relaxed its ends and its elastic band, unless a member's note says otherwise. The other hybrids are single points on HSE06's path, and the other functionals on r²SCAN's. Each member has its own lowest route, so the partner atoms can differ, as well as what the series changes. A route has a start and an end. Each is this route's own local minimum, with the reactants or the products side by side, and their lowest form can lie well under it. A site alone was relaxed once from the clean stack's structure, with no search for lower forms. Against 10 measured activation energies of H₂'s reaction with dangling bonds and of the H's loss, with zero-point terms, HSE06 was 0.35 eV off on average (16% of their size). That missed our marks, but beat predicting no change between like cases. The others' mean misses were: HISS 0.36 eV (17%), r²SCAN 0.39 eV (18%). At the Si and Ge of a channel, its barriers counted from H₂ in the gas were on average 0.33 eV too low (21%), and its energies to free an H atom 0.48 eV too high (18%). Some of the measured barriers count from H₂ dissolved in the oxide, which could move that first error by 0.1 eV (6%) either way. Those are all in Si, SiGe, SiC or SiO₂, and no other material's, passivant's or step's energy was checked. "], "members": [{"member": "H in a bond of the channel, with the charge +1", "note": "The step is Si–H + H in a bond of the channel → bare Si + H₂, in a cell of charge +1. In HSE06 and r²SCAN H249 starts on C148 alone, and not midway in a bond. In HSE06 and r²SCAN the end's H₂ is stretched, so it is bound to the site and not free. In HSE06 and r²SCAN an atom over 5 Å away moves by over 0.4 Å between the ends, so the energies may include a change in the stack itself.", "HSE06": 1.07, "HISS": 1.27, "r²SCAN": 1.06}, {"member": "a proton on an anion", "note": "The step is Si–H + H on an anion → bare Si + H₂, in a cell of charge +1. In HSE06 and r²SCAN the end's H₂ is stretched, so it is bound to the site and not free.", "HSE06": 0.94, "HISS": 1.03, "r²SCAN": 0.85}], "agreement": {"margin": 0.05, "all methods": {"on_each_member's_sign": {"agree": 2, "disagree": 0}, "on_each_pair's_order": {"agree": 1, "disagree": 0}}, "HISS against HSE06": {"on_each_member's_sign": {"agree": 2, "disagree": 0}, "on_each_pair's_order": {"agree": 1, "disagree": 0}, "mean_difference": 0.145, "mean_absolute_difference_as_percent_of_the_mean_size": 14.4, "mean_absolute_difference_in_changes_between_members_as_percent_of_their_mean_size": 84.6}, "r²SCAN against HSE06": {"on_each_member's_sign": {"agree": 2, "disagree": 0}, "on_each_pair's_order": {"agree": 1, "disagree": 0}, "mean_difference": -0.05, "mean_absolute_difference_as_percent_of_the_mean_size": 5.0, "mean_absolute_difference_in_changes_between_members_as_percent_of_their_mean_size": 61.5}}}, {"quantity": "the reverse barrier, in eV", "methods_and_checks": ["Plane-wave PAW DFT, with waves that fade out about a cutoff of 510 eV and end at 561, the one k-point (¼, ¼, ¼) and 0.01 eV of Gaussian smearing. A learned potential proposed each route, and r²SCAN and HSE06 each relaxed its ends and its elastic band, unless a member's note says otherwise. The other hybrids are single points on HSE06's path, and the other functionals on r²SCAN's. Each member has its own lowest route, so the partner atoms can differ, as well as what the series changes. A route has a start and an end. Each is this route's own local minimum, with the reactants or the products side by side, and their lowest form can lie well under it. A site alone was relaxed once from the clean stack's structure, with no search for lower forms. Against 10 measured activation energies of H₂'s reaction with dangling bonds and of the H's loss, with zero-point terms, HSE06 was 0.35 eV off on average (16% of their size). That missed our marks, but beat predicting no change between like cases. The others' mean misses were: HISS 0.36 eV (17%), r²SCAN 0.39 eV (18%). At the Si and Ge of a channel, its barriers counted from H₂ in the gas were on average 0.33 eV too low (21%), and its energies to free an H atom 0.48 eV too high (18%). Some of the measured barriers count from H₂ dissolved in the oxide, which could move that first error by 0.1 eV (6%) either way. Those are all in Si, SiGe, SiC or SiO₂, and no other material's, passivant's or step's energy was checked. "], "members": [{"member": "H in a bond of the channel, with the charge +1", "note": "The step is Si–H + H in a bond of the channel → bare Si + H₂, in a cell of charge +1. In HSE06 and r²SCAN H249 starts on C148 alone, and not midway in a bond. In HSE06 and r²SCAN the end's H₂ is stretched, so it is bound to the site and not free. In HSE06 and r²SCAN an atom over 5 Å away moves by over 0.4 Å between the ends, so the energies may include a change in the stack itself.", "HSE06": 0.84, "HISS": 0.98, "r²SCAN": 0.78}, {"member": "a proton on an anion", "note": "The step is Si–H + H on an anion → bare Si + H₂, in a cell of charge +1. In HSE06 and r²SCAN the end's H₂ is stretched, so it is bound to the site and not free.", "HSE06": 0.1, "HISS": 0.14, "r²SCAN": 0.06}], "agreement": {"margin": 0.05, "all methods": {"on_each_member's_sign": {"agree": 2, "disagree": 0}, "on_each_pair's_order": {"agree": 1, "disagree": 0}}, "HISS against HSE06": {"on_each_member's_sign": {"agree": 2, "disagree": 0}, "on_each_pair's_order": {"agree": 1, "disagree": 0}, "mean_difference": 0.09, "mean_absolute_difference_as_percent_of_the_mean_size": 19.1, "mean_absolute_difference_in_changes_between_members_as_percent_of_their_mean_size": 13.5}, "r²SCAN against HSE06": {"on_each_member's_sign": {"agree": 2, "disagree": 0}, "on_each_pair's_order": {"agree": 1, "disagree": 0}, "mean_difference": -0.05, "mean_absolute_difference_as_percent_of_the_mean_size": 10.6, "mean_absolute_difference_in_changes_between_members_as_percent_of_their_mean_size": 2.7}}}, {"quantity": "the reaction energy, in eV", "methods_and_checks": ["Plane-wave PAW DFT, with waves that fade out about a cutoff of 510 eV and end at 561, the one k-point (¼, ¼, ¼) and 0.01 eV of Gaussian smearing. A learned potential proposed each route, and r²SCAN and HSE06 each relaxed its ends and its elastic band, unless a member's note says otherwise. The other hybrids are single points on HSE06's path, and the other functionals on r²SCAN's. Each member has its own lowest route, so the partner atoms can differ, as well as what the series changes. A route has a start and an end. Each is this route's own local minimum, with the reactants or the products side by side, and their lowest form can lie well under it. A site alone was relaxed once from the clean stack's structure, with no search for lower forms. Against 10 measured activation energies of H₂'s reaction with dangling bonds and of the H's loss, with zero-point terms, HSE06 was 0.35 eV off on average (16% of their size). That missed our marks, but beat predicting no change between like cases. The others' mean misses were: HISS 0.36 eV (17%), r²SCAN 0.39 eV (18%). At the Si and Ge of a channel, its barriers counted from H₂ in the gas were on average 0.33 eV too low (21%), and its energies to free an H atom 0.48 eV too high (18%). Some of the measured barriers count from H₂ dissolved in the oxide, which could move that first error by 0.1 eV (6%) either way. Those are all in Si, SiGe, SiC or SiO₂, and no other material's, passivant's or step's energy was checked. "], "members": [{"member": "H in a bond of the channel, with the charge +1", "note": "The step is Si–H + H in a bond of the channel → bare Si + H₂, in a cell of charge +1. In HSE06 and r²SCAN H249 starts on C148 alone, and not midway in a bond. In HSE06 and r²SCAN the end's H₂ is stretched, so it is bound to the site and not free. In HSE06 and r²SCAN an atom over 5 Å away moves by over 0.4 Å between the ends, so the energies may include a change in the stack itself.", "HSE06": 0.23, "HISS": 0.28, "r²SCAN": 0.28}, {"member": "a proton on an anion", "note": "The step is Si–H + H on an anion → bare Si + H₂, in a cell of charge +1. In HSE06 and r²SCAN the end's H₂ is stretched, so it is bound to the site and not free.", "HSE06": 0.84, "HISS": 0.89, "r²SCAN": 0.79}], "agreement": {"margin": 0.05, "all methods": {"on_each_member's_sign": {"agree": 2, "disagree": 0}, "on_each_pair's_order": {"agree": 1, "disagree": 0}}, "HISS against HSE06": {"on_each_member's_sign": {"agree": 2, "disagree": 0}, "on_each_pair's_order": {"agree": 1, "disagree": 0}, "mean_difference": 0.05, "mean_absolute_difference_as_percent_of_the_mean_size": 9.3, "mean_absolute_difference_in_changes_between_members_as_percent_of_their_mean_size": 0.0}, "r²SCAN against HSE06": {"on_each_member's_sign": {"agree": 2, "disagree": 0}, "on_each_pair's_order": {"agree": 1, "disagree": 0}, "mean_difference": 0.0, "mean_absolute_difference_as_percent_of_the_mean_size": 9.3, "mean_absolute_difference_in_changes_between_members_as_percent_of_their_mean_size": 16.4}}}]}